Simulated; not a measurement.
{"formula": "FePt2Cu", "space_group": "R-3m", "property": "orbital make-up of the electronic states", "method": {"name": "r²SCAN, with Löwdin's projections of the states", "program": "our DFT code", "known_error": "In our tests on 61 crystals, our DFT code and VASP agreed within 0.05 eV on a centre and 1 point on a share nine times in ten, but another choice of orbitals often changes a share by 10 to 60% of itself, and typically moves a centre by 0.1 eV, or by 0.3 for an early metal's d and 0.7 for a metal's p."}, "notes": ["Our DFT code projects the states on free atoms' orbitals, made orthogonal by Löwdin's method, and our own script averages over energy, so counts and shares are approximate.", "A shell's centre is the mean energy of the middle 80% of its filled states, over all its element's atoms, and its marks are the means around their 10% and 90% points. Its count includes its share of the bonds, so a formally empty shell has one too.", "Energies are from the Fermi level, and states are counted down to −12 eV. A shell may have gaps between its marks, so its centre is a mean and needn't be a level. Weight in a distant band can pull a mark far out, and the centre too.", "Densities of states are of both spins, and are converged to about 5%, except beside narrow peaks and in dips. Those at the Fermi level are averaged over about 0.1 eV, so beside a steep edge they take in its tail.", "The rest of the states lies in shells that aren't named, such as most elements' outer s, or in no orbital, as between the atoms. Most metals' empty p shells aren't projected on, so their neighbours' counts and shares take in part of that weight.", "These states are calculated without spin–orbit coupling, which would split Pt 5d.", "The remaining notes are on the crystal's structure and ground state.", "r²SCAN puts the magnetic metals Cr, Fe and Co too low in energy beside many of their compounds, so one that has been made can seem unstable, most of all where that element is among its competing phases.", "r²SCAN can give a metal moments that are too large, or that the real one lacks, and can choose the wrong order."], "caution": "The crystal's structure or ground state is in some doubt; see the notes after the results.", "values": {"filled_shells": {"Fe 3d": {"electrons_per_atom": 6.6, "centre_eV": -3.32, "lower_mark_eV": -5.6, "upper_mark_eV": -0.9}, "Pt 5d": {"electrons_per_atom": 9.0, "centre_eV": -3.84, "lower_mark_eV": -6.3, "upper_mark_eV": -1.2}, "Cu 3d": {"electrons_per_atom": 9.8, "centre_eV": -2.55, "lower_mark_eV": -4.3, "upper_mark_eV": -1.4}}, "states_at_the_fermi_level_per_eV_per_atom": 0.56, "mean_states_per_eV_per_atom_in_ranges_from_the_fermi_level": {"−1.5 to 0 eV": 0.9, "−0.3 to 0 eV": 0.6, "0 to 0.3 eV": 0.58, "0 to 1.5 eV": 0.66}, "shares_at_the_fermi_level_percent": {"Pt 5d": 44, "Fe 3d": 31, "Cu 3d": 5, "the rest": 21}, "states_at_the_fermi_level_per_eV_per_atom_of_its_element": {"Fe 3d": 0.7, "Pt 5d": 0.49, "Cu 3d": 0.1}}, "structure": {"cell": {"a": 2.728, "c": 25.696}, "sites": [["Fe", "3a", 0, 0, 0], ["Pt", "6c", 0, 0, 0.2504], ["Cu", "3b", 0, 0, 0.5]], "relaxed_in": "r²SCAN", "starting_structure": "a calculated one from the Alexandria database"}, "ground_state": {"method": "r²SCAN", "program": "our DFT code", "energy_above_hull_meV_per_atom": 125, "magnetic_order": "ferromagnetic"}, "notes_on_the_results": {"notes": ["Within 1.5 eV of the Fermi level the density of states, per eV and atom and averaged over about 0.1 eV, is highest (1.78) at the lower end of that range. Within 1.5 eV of the Fermi level it is lowest (0.48) at the upper end of that range.", "The remaining notes are on the crystal's structure and ground state.", "The crystal lies 125 meV per atom above another structure of this formula, one from OQMD in space group I4/mmm.", "Another structure of this formula, one from the Materials Project in space group P4/mmm, lies 103 meV per atom below the crystal."]}, "run_times": {"this_property": ["Our DFT code, r²SCAN single point with density of states (4 atoms, 15×15×15 k-mesh, 28×28×28 k-mesh for the density of states, spin-polarised): 61 s on 16 vCPUs (Intel Xeon)."]}}